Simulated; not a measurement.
{"formula": "CuNiO2", "space_group": "C2/m", "property": "effective masses", "method": {"name": "r²SCAN+U without spin–orbit coupling or phonons, as the bare bands' conductivity masses, averaged over each edge's carriers at 300 K", "program": "The DFT code and BoltzTraP2 26.3.1", "known_error": "We have no test on magnets, whose masses depend strongly on the functional and the U."}, "notes": ["A carrier's mass is the harmonic mean over directions.", "The distance to the next band is the least at one k-point, among the states within 0.1 eV of the edge.", "The moments are held in their order, which a real crystal may have lost at 300 K. Another order, even of nearly the same energy, can halve or double a heavy mass.", "These masses can depend strongly on the U, and with the same U two codes differed by a quarter in one of our tests. Real carriers in such a crystal may hop as small polarons, which are left out.", "The remaining notes are on the crystal's structure and ground state.", "r²SCAN binds monovalent Cu in oxides too weakly against divalent Cu and the metal, by about 0.1 eV for each Cu atom in our test against measurement. So it makes Cu₂O unstable against CuO and Cu, though the real one is stable.", "r²SCAN+U can choose the wrong magnetic order, or give one to a crystal that really has none."], "caution": "Some of these results are doubtful; see the notes after them.", "structure": {"cell": {"a": 5.461, "b": 2.824, "c": 5.595, "beta": 116.79}, "sites": [["Cu", "2a", 0, 0, 0], ["Ni", "2c", 0, 0, 0.5], ["O", "4i", 0.4191, 0, 0.7313]], "relaxed_in": "r²SCAN+U (U = 2.4 eV on Ni)", "starting_structure": "a calculated one from the Materials Project"}, "values": {"electron_mass_mₑ": 2.9, "electron_masses_by_direction_mₑ": {"along b": 1.3, "at 28° from the normal to the ab plane": 6.3, "at 28° from a": 8.4}, "electron_density_of_states_mass_mₑ": 8.9, "effective_density_of_conduction_states_at_300_K_per_cm3": 6.6e+20, "distance_to_the_next_conduction_band_of_its_spin_eV": 1.64, "hole_mass_mₑ": 1.7, "hole_masses_by_direction_mₑ": {"at 14° from the normal to the bc plane": 0.94, "at 14° from c": 2.7, "along b": 2.8}, "hole_density_of_states_mass_mₑ": 1.9, "effective_density_of_valence_states_at_300_K_per_cm3": 6.8e+19, "distance_to_the_next_valence_band_of_its_spin_eV": 0.79}, "ground_state": {"method": "r²SCAN+U", "program": "dft", "energy_above_hull_meV_per_atom": 31, "magnetic_order": "antiferromagnetic"}, "notes_on_the_results": {"notes": ["The gap of these bands, 1.15 eV, is well under HSE06's, 3.02, but HSE06 can overstate the gaps of such compounds, so either may be the nearer.", "The magnetic cell is twice as large as the crystal's primitive cell. That folds the bands, so the next band can be the same one, brought from another wavevector.", "The remaining notes are on the crystal's structure and ground state.", "The crystal has moments on Cu, which has no U, and in our tests on such compounds the gap in r²SCAN+U was typically a third of HSE06's."]}, "run_times": {"this_property": ["r²SCAN+U single point with band energies, 6 runs (8 atoms, 512 k-points, spin-polarised): from 30 s (bands at 265 k-points) to 59 s (bands at 189 k-points) on 16 vCPUs (Intel Xeon), summing to 4.0 min.", "BoltzTraP2, band interpolation and Boltzmann transport (8 atoms, 6 bands, 717 irreducible k-points): 15 s on 4 vCPUs (AMD EPYC).", "Together these used 64 vCPU-minutes."]}}